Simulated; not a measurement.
{"formula": "Eu3GaP3", "space_group": "Cmce", "property": "orbital make-up of the electronic states", "method": {"name": "r²SCAN+rVV10, with Löwdin's projections of the states", "program": "our DFT code", "known_error": "In our tests on 61 crystals, our DFT code and VASP agreed within 0.05 eV on a centre and 1 point on a share nine times in ten, but another choice of orbitals often changes a share by 10 to 60% of itself, and typically moves a centre by 0.1 eV, or by 0.3 for an early metal's d and 0.7 for a metal's p."}, "notes": ["Our DFT code projects the states on free atoms' orbitals, made orthogonal by Löwdin's method, and our own script averages over energy, so counts and shares are approximate.", "A shell's centre is the mean energy of the middle 80% of its filled states, over all its element's atoms, and its marks are the means around their 10% and 90% points. Its count includes its share of the bonds, so a formally empty shell has one too.", "Energies are from the Fermi level, and states are counted down to −12 eV, or −17 for Eu 5d, Ga 4s, Ga 4p and P 3p. A shell may have gaps between its marks, so its centre is a mean and needn't be a level. Weight in a distant band can pull a mark far out, and the centre too.", "Densities of states are of both spins, and are converged to about 5%, except beside narrow peaks and in dips. Those at the Fermi level are averaged over about 0.1 eV, so beside a steep edge they take in its tail.", "The rest of the states lies in shells that aren't named, such as most elements' outer s, or in no orbital, as between the atoms. Most metals' empty p shells aren't projected on, so their neighbours' counts and shares take in part of that weight.", "The d shell of Eu is wide enough to take in part of the neighbours' states, so its weight in the filled states and at the Fermi level can be too high.", "These states are calculated without spin–orbit coupling, which would split Eu 4f.", "The remaining notes are on the crystal's structure and ground state.", "r²SCAN can make the volume of a compound of divalent Eu 5% too small."], "caution": "The crystal's structure or ground state is in some doubt; see the notes after the results.", "structure": {"cell": {"a": 18.212, "b": 6.179, "c": 12.072}, "sites": [["Eu", "8f", 0, 0.1836, 0.1472], ["Eu", "16g", 0.1759, 0.1952, 0.8678], ["Ga", "8d", 0.4129, 0, 0], ["P", "8f", 0, 0.2129, 0.3929], ["P", "16g", 0.1616, 0.2144, 0.6216]], "relaxed_in": "r²SCAN+rVV10", "starting_structure": "a measured one from the Crystallography Open Database"}, "values": {"filled_shells": {"Eu 5d": {"electrons_per_atom": 1.5, "centre_eV": null, "lower_mark_eV": null, "upper_mark_eV": -0.9}, "Eu 4f": {"electrons_per_atom": 6.8, "centre_eV": -0.34, "lower_mark_eV": -0.5, "upper_mark_eV": -0.2}, "Ga 4s": {"electrons_per_atom": 0.9, "centre_eV": -8.26, "lower_mark_eV": -12.3, "upper_mark_eV": -5.0}, "Ga 4p": {"electrons_per_atom": 1.8, "centre_eV": null, "lower_mark_eV": null, "upper_mark_eV": -2.8}, "P 3p": {"electrons_per_atom": 3.8, "centre_eV": -2.8, "lower_mark_eV": -5.1, "upper_mark_eV": -1.6}}, "states_at_the_fermi_level_per_eV_per_atom": 0.4, "mean_states_per_eV_per_atom_in_ranges_from_the_fermi_level": {"−1.5 to 0 eV": 2.04, "−0.3 to 0 eV": 3.33, "0 to 0.3 eV": 0.27, "0 to 1.5 eV": 0.39}, "shares_at_the_fermi_level_percent": {"Eu 4f": 72, "Eu 5d": 15, "P 3p": 10, "Ga 4p": 1, "Ga 4s": 1, "the rest": 2}, "states_at_the_fermi_level_per_eV_per_atom_of_its_element": {"Eu 5d": 0.14, "Eu 4f": 0.67, "Ga 4s": 0.02, "Ga 4p": 0.023, "P 3p": 0.094}}, "ground_state": {"method": "r²SCAN+rVV10", "program": "our DFT code", "energy_above_hull_meV_per_atom": 0, "magnetic_order": "ferromagnetic"}, "notes_on_the_results": {"notes": ["Part of Eu 5d lies far down, among the s bands, which pull its lower mark down to −10.4 eV, and can pull its centre too, which comes out at −3.74 eV, so neither is given as a value.", "Part of Ga 4p lies far down, among the s bands, which pull its lower mark down to −10.7 eV, and can pull its centre too, which comes out at −5.75 eV, so neither is given as a value.", "Within 1.5 eV of the Fermi level the density of states, per eV and atom and averaged over about 0.1 eV, is highest (10.22) at −0.35 eV. It stays above half of that from −0.47 to −0.23 eV. Within 1.5 eV of the Fermi level it is lowest (0.002) at −1.05 eV.", "The remaining notes are on the crystal's structure and ground state.", "Its volume ends 6% smaller than in the measured structure from which it began, which is beyond the usual error.", "r²SCAN puts europium's filled 4f states too high, which often closes a gap, and then makes its magnetic order unreliable. In that functional the crystal's electrons nearly fill whole bands, so the real one may well be a semiconductor.", "r²SCAN+rVV10 can choose the wrong magnetic order in a metal."]}, "run_times": {"this_property": ["Our DFT code, r²SCAN+rVV10 single point with density of states (28 atoms, 108 k-points, 726-point k-mesh for the density of states, spin-polarised): 7.6 min on 16 vCPUs (AMD EPYC)."]}}